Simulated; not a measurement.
{"material": "amorphous Ti₀.₇Sc₀.₃O₁.₈₅ on GaN", "family": "amorphous insulators on GaN and silicon carbide", "design": {"channel": "GaN", "host": "Ti", "guest": "Sc", "share": 0.3, "nitrogen": 0}, "what": "one periodic stack of amorphous Ti₀.₇Sc₀.₃O₁.₈₅ and GaN(0001), with two interfaces", "formula": "Ga120Sc12Ti28H18N120O83", "method": "Quenched from the melt with the learned potential PET-MAD, and partly relaxed in r²SCAN with the channel's inner planes held. The barriers use this stack's line-up, HSE06 edges for the channel, and dielectric-dependent PBE0 edges for the vibrating glass. The channel is two mirrored halves, whose backs are capped with hydrogen and face each other across a gap.", "check_against_measurements": {"summary": "Barriers for holes were compared with 18 photoemission values from three groups, mostly of simple oxides on GaN. A change of insulator within one group's values was 0.63 eV off, against 1.03 eV for predicting no change, but among the metal oxides alone it was hardly better than predicting no change. Barriers for electrons failed the same check (1.6 eV off, no better than no change), and oxynitrides, the interface's own dipole and the other properties are unchecked.", "properties": {"barrier for holes": {"bar": "missed, with an error in a change of 0.63 eV, where 0.5 was allowed and predicting no change gives 1.03", "least_change_taken_as_resolved": "0.65 eV"}}, "failed": {"barrier for electrons": "an error in a change of 1.63 eV, against a bar of 0.50 and 1.60 for predicting no change"}}, "known_limit": "Against 12 measured cases on GaN and SiC, ten of this method's conduction edges were within about 0.8 eV, as often high as low. MgO's was about 3 eV too low, and that of an oxide of Al and Ti 1.5 eV too high. So a change in the barrier for electrons between insulators was no better than predicting none.", "caveats": ["By our own rule, a cell is partly crystallised if its cations' strongest Bragg peak is over half a perfect crystal's. Glassy ones have 0.15 to 0.4 of it, and some lie between.", "The hybrid's gaps of these glasses can miss those of real films by about 2 eV either way. Silica's is 9.9 eV against a measured 8.9 (Afanas'ev and Stesmans, 2000), and MgO's barriers on GaN are 2.3 eV for holes and 0.1 for electrons, against a measured 1.2 and 2.8 (Supardan and colleagues, 2019)."], "against_photoemission": "This very pair wasn't compared. In the check's TiO₂ on GaN, the insulator's conduction edge over the channel's valence edge is 0.53 eV above one group's measured value, and the barrier for holes is 0.34 eV above one group's measured value. This design may miss by another amount.", "quench_ps": 13.8, "partly_crystallised": false, "strongest_bragg_peak_of_the_cations": 0.247, "barriers_ev": {"electrons": 1.12, "holes": 0.607}, "r2scan_gap_at_one_k_point_ev": 2.31, "largest_force_left_ev_angstrom": 0.087, "structure_from_learned_potential": {"lattice_angstrom": [[9.567, 5.524, 0.0], [-9.567, 5.524, 0.0], [0.0, 0.0, 46.398]], "sites_fractional": [["Ga", 0.9971, 0.4973, 0.6052], ["Ga", 0.1636, 0.8313, 0.6041], ["Ga", 0.9984, 0.9966, 0.604], ["Ga", 0.1703, 0.3313, 0.606], ["Ga", 0.3321, 0.6633, 0.6043], ["Ga", 0.3311, 0.1611, 0.6041], ["Ga", 0.4968, 0.4957, 0.6067], ["Ga", 0.6631, 0.8308, 0.6053], ["Ga", 0.4921, 0.991, 0.6015], ["Ga", 0.6566, 0.324, 0.607], ["Ga", 0.8281, 0.6609, 0.6048], ["Ga", 0.8323, 0.1633, 0.5979], ["N", 0.1645, 0.6627, 0.5914], ["N", 0.3268, 0.9965, 0.5888], ["N", 0.1653, 0.1647, 0.5907], ["N", 0.3319, 0.4958, 0.5909], ["N", 0.4979, 0.8269, 0.5898], ["N", 0.4958, 0.3306, 0.5911], ["N", 0.6619, 0.6634, 0.592], ["N", 0.8309, 0.9959, 0.5905], ["N", 0.6637, 0.1616, 0.5911], ["N", 0.8266, 0.4909, 0.592], ["N", 0.9934, 0.829, 0.5902], ["N", 0.0018, 0.3306, 0.5916], ["Ga", 0.1669, 0.6666, 0.549], ["Ga", 0.3314, 0.9997, 0.5477], ["Ga", 0.167, 0.1669, 0.5489], ["Ga", 0.3338, 0.4993, 0.5491], ["Ga", 0.4998, 0.8317, 0.5482], ["Ga", 0.4993, 0.3335, 0.5492], ["Ga", 0.6656, 0.6657, 0.5494], ["Ga", 0.8331, 0.9977, 0.5479], ["Ga", 0.6651, 0.1669, 0.5481], ["Ga", 0.8321, 0.4986, 0.5495], ["Ga", 0.9991, 0.8326, 0.5486], ["Ga", 0.0026, 0.3348, 0.5484], ["N", 0.0, 0.5, 0.5349], ["N", 0.1667, 0.8333, 0.5349], ["N", 0.0, 0.0, 0.5349], ["N", 0.1667, 0.3333, 0.5349], ["N", 0.3333, 0.6667, 0.5349], ["N", 0.3333, 0.1667, 0.5349], ["N", 0.5, 0.5, 0.5349], ["N", 0.6667, 0.8333, 0.5349], ["N", 0.5, 0.0, 0.5349], ["N", 0.6667, 0.3333, 0.5349], ["N", 0.8333, 0.6667, 0.5349], ["N", 0.8333, 0.1667, 0.5349], ["Ga", 0.0, 0.5, 0.4928], ["Ga", 0.1667, 0.8333, 0.4928], ["Ga", 0.0, 0.0, 0.4928], ["Ga", 0.1667, 0.3333, 0.4928], ["Ga", 0.3333, 0.6667, 0.4928], ["Ga", 0.3333, 0.1667, 0.4928], ["Ga", 0.5, 0.5, 0.4928], ["Ga", 0.6667, 0.8333, 0.4928], ["Ga", 0.5, 0.0, 0.4928], ["Ga", 0.6667, 0.3333, 0.4928], ["Ga", 0.8333, 0.6667, 0.4928], ["Ga", 0.8333, 0.1667, 0.4928], ["N", 0.1667, 0.6667, 0.479], ["N", 0.3333, 1.0, 0.479], ["N", 0.1667, 0.1667, 0.479], ["N", 0.3333, 0.5, 0.479], ["N", 0.5, 0.8333, 0.479], ["N", 0.5, 0.3333, 0.479], ["N", 0.6667, 0.6667, 0.479], ["N", 0.8333, 1.0, 0.479], ["N", 0.6667, 0.1667, 0.479], ["N", 0.8333, 0.5, 0.479], ["N", 0.0, 0.8333, 0.479], ["N", 1.0, 0.3333, 0.479], ["Ga", 0.1667, 0.6667, 0.4368], ["Ga", 0.3333, 1.0, 0.4368], ["Ga", 0.1667, 0.1667, 0.4368], ["Ga", 0.3333, 0.5, 0.4368], ["Ga", 0.5, 0.8333, 0.4368], ["Ga", 0.5, 0.3333, 0.4368], ["Ga", 0.6667, 0.6667, 0.4368], ["Ga", 0.8333, 1.0, 0.4368], ["Ga", 0.6667, 0.1667, 0.4368], ["Ga", 0.8333, 0.5, 0.4368], ["Ga", 0.0, 0.8333, 0.4368], ["Ga", 1.0, 0.3333, 0.4368], ["N", 0.0, 0.5, 0.423], ["N", 0.1667, 0.8333, 0.423], ["N", 0.0, 0.0, 0.423], ["N", 0.1667, 0.3333, 0.423], ["N", 0.3333, 0.6667, 0.423], ["N", 0.3333, 0.1667, 0.423], ["N", 0.5, 0.5, 0.423], ["N", 0.6667, 0.8333, 0.423], ["N", 0.5, 0.0, 0.423], ["N", 0.6667, 0.3333, 0.423], ["N", 0.8333, 0.6667, 0.423], ["N", 0.8333, 0.1667, 0.423], ["Ga", 0.0, 0.5, 0.3808], ["Ga", 0.1667, 0.8333, 0.3808], ["Ga", 0.0, 0.0, 0.3808], ["Ga", 0.1667, 0.3333, 0.3808], ["Ga", 0.3333, 0.6667, 0.3808], ["Ga", 0.3333, 0.1667, 0.3808], ["Ga", 0.5, 0.5, 0.3808], ["Ga", 0.6667, 0.8333, 0.3808], ["Ga", 0.5, 0.0, 0.3808], ["Ga", 0.6667, 0.3333, 0.3808], ["Ga", 0.8333, 0.6667, 0.3808], ["Ga", 0.8333, 0.1667, 0.3808], ["N", 0.1667, 0.6667, 0.367], ["N", 0.3333, 1.0, 0.367], ["N", 0.1667, 0.1667, 0.367], ["N", 0.3333, 0.5, 0.367], ["N", 0.5, 0.8333, 0.367], ["N", 0.5, 0.3333, 0.367], ["N", 0.6667, 0.6667, 0.367], ["N", 0.8333, 1.0, 0.367], ["N", 0.6667, 0.1667, 0.367], ["N", 0.8333, 0.5, 0.367], ["N", 0.0, 0.8333, 0.367], ["N", 1.0, 0.3333, 0.367], ["H", 0.3333, 1.0, 0.345], ["H", 0.1667, 0.1667, 0.345], ["H", 0.3333, 0.5, 0.345], ["H", 0.5, 0.8333, 0.345], ["H", 0.6667, 0.6667, 0.345], ["H", 0.6667, 0.1667, 0.345], ["H", 0.8333, 0.5, 0.345], ["H", 0.0, 0.8333, 0.345], ["H", 1.0, 0.3333, 0.345], ["Ga", 0.9969, 0.5008, 0.9995], ["Ga", 0.1689, 0.839, 0.0006], ["Ga", 0.9997, 0.0025, 0.0004], ["Ga", 0.1699, 0.3392, 0.0], ["Ga", 0.3346, 0.6687, 0.0074], ["Ga", 0.3374, 0.1701, 0.9991], ["Ga", 0.5022, 0.5017, 0.9996], ["Ga", 0.6691, 0.8357, 1.0], ["Ga", 0.5019, 0.0062, 0.9976], ["Ga", 0.6692, 0.341, 0.9989], ["Ga", 0.8368, 0.6706, 0.0003], ["Ga", 0.8348, 0.1693, 0.0016], ["N", 0.1665, 0.6684, 0.0133], ["N", 0.3364, 0.0019, 0.0137], ["N", 0.1679, 0.1705, 0.0127], ["N", 0.3369, 0.503, 0.0149], ["N", 0.5021, 0.8375, 0.0133], ["N", 0.5023, 0.3382, 0.0144], ["N", 0.668, 0.6691, 0.0134], ["N", 0.8328, 0.0012, 0.0147], ["N", 0.6678, 0.1716, 0.0129], ["N", 0.8355, 0.5049, 0.0146], ["N", 0.002, 0.8376, 0.0147], ["N", 0.0024, 0.3371, 0.0142], ["Ga", 0.1645, 0.6666, 0.0565], ["Ga", 0.3343, 0.0007, 0.0555], ["Ga", 0.1672, 0.1669, 0.0553], ["Ga", 0.3341, 0.4985, 0.057], ["Ga", 0.5025, 0.8362, 0.0563], ["Ga", 0.5007, 0.3339, 0.0558], ["Ga", 0.6669, 0.6666, 0.0556], ["Ga", 0.8338, 0.0001, 0.0563], ["Ga", 0.6666, 0.1679, 0.0553], ["Ga", 0.833, 0.5002, 0.056], ["Ga", 0.9998, 0.8337, 0.0561], ["Ga", 0.0005, 0.334, 0.056], ["N", 0.0, 0.5, 0.0698], ["N", 0.1667, 0.8333, 0.0698], ["N", 0.0, 0.0, 0.0698], ["N", 0.1667, 0.3333, 0.0698], ["N", 0.3333, 0.6667, 0.0698], ["N", 0.3333, 0.1667, 0.0698], ["N", 0.5, 0.5, 0.0698], ["N", 0.6667, 0.8333, 0.0698], ["N", 0.5, 0.0, 0.0698], ["N", 0.6667, 0.3333, 0.0698], ["N", 0.8333, 0.6667, 0.0698], ["N", 0.8333, 0.1667, 0.0698], ["Ga", 0.0, 0.5, 0.1119], ["Ga", 0.1667, 0.8333, 0.1119], ["Ga", 0.0, 0.0, 0.1119], ["Ga", 0.1667, 0.3333, 0.1119], ["Ga", 0.3333, 0.6667, 0.1119], ["Ga", 0.3333, 0.1667, 0.1119], ["Ga", 0.5, 0.5, 0.1119], ["Ga", 0.6667, 0.8333, 0.1119], ["Ga", 0.5, 0.0, 0.1119], ["Ga", 0.6667, 0.3333, 0.1119], ["Ga", 0.8333, 0.6667, 0.1119], ["Ga", 0.8333, 0.1667, 0.1119], ["N", 0.1667, 0.6667, 0.1257], ["N", 0.3333, 1.0, 0.1257], ["N", 0.1667, 0.1667, 0.1257], ["N", 0.3333, 0.5, 0.1257], ["N", 0.5, 0.8333, 0.1257], ["N", 0.5, 0.3333, 0.1257], ["N", 0.6667, 0.6667, 0.1257], ["N", 0.8333, 1.0, 0.1257], ["N", 0.6667, 0.1667, 0.1257], ["N", 0.8333, 0.5, 0.1257], ["N", 0.0, 0.8333, 0.1257], ["N", 1.0, 0.3333, 0.1257], ["Ga", 0.1667, 0.6667, 0.1679], ["Ga", 0.3333, 1.0, 0.1679], ["Ga", 0.1667, 0.1667, 0.1679], ["Ga", 0.3333, 0.5, 0.1679], ["Ga", 0.5, 0.8333, 0.1679], ["Ga", 0.5, 0.3333, 0.1679], ["Ga", 0.6667, 0.6667, 0.1679], ["Ga", 0.8333, 1.0, 0.1679], ["Ga", 0.6667, 0.1667, 0.1679], ["Ga", 0.8333, 0.5, 0.1679], ["Ga", 0.0, 0.8333, 0.1679], ["Ga", 1.0, 0.3333, 0.1679], ["N", 0.0, 0.5, 0.1817], ["N", 0.1667, 0.8333, 0.1817], ["N", 0.0, 0.0, 0.1817], ["N", 0.1667, 0.3333, 0.1817], ["N", 0.3333, 0.6667, 0.1817], ["N", 0.3333, 0.1667, 0.1817], ["N", 0.5, 0.5, 0.1817], ["N", 0.6667, 0.8333, 0.1817], ["N", 0.5, 0.0, 0.1817], ["N", 0.6667, 0.3333, 0.1817], ["N", 0.8333, 0.6667, 0.1817], ["N", 0.8333, 0.1667, 0.1817], ["Ga", 0.0, 0.5, 0.2239], ["Ga", 0.1667, 0.8333, 0.2239], ["Ga", 0.0, 0.0, 0.2239], ["Ga", 0.1667, 0.3333, 0.2239], ["Ga", 0.3333, 0.6667, 0.2239], ["Ga", 0.3333, 0.1667, 0.2239], ["Ga", 0.5, 0.5, 0.2239], ["Ga", 0.6667, 0.8333, 0.2239], ["Ga", 0.5, 0.0, 0.2239], ["Ga", 0.6667, 0.3333, 0.2239], ["Ga", 0.8333, 0.6667, 0.2239], ["Ga", 0.8333, 0.1667, 0.2239], ["N", 0.1667, 0.6667, 0.2377], ["N", 0.3333, 1.0, 0.2377], ["N", 0.1667, 0.1667, 0.2377], ["N", 0.3333, 0.5, 0.2377], ["N", 0.5, 0.8333, 0.2377], ["N", 0.5, 0.3333, 0.2377], ["N", 0.6667, 0.6667, 0.2377], ["N", 0.8333, 1.0, 0.2377], ["N", 0.6667, 0.1667, 0.2377], ["N", 0.8333, 0.5, 0.2377], ["N", 0.0, 0.8333, 0.2377], ["N", 1.0, 0.3333, 0.2377], ["H", 0.3333, 1.0, 0.2597], ["H", 0.1667, 0.1667, 0.2597], ["H", 0.3333, 0.5, 0.2597], ["H", 0.5, 0.8333, 0.2597], ["H", 0.6667, 0.6667, 0.2597], ["H", 0.6667, 0.1667, 0.2597], ["H", 0.8333, 0.5, 0.2597], ["H", 0.0, 0.8333, 0.2597], ["H", 1.0, 0.3333, 0.2597], ["O", 0.4164, 0.4035, 0.7022], ["O", 0.7254, 0.0435, 0.9115], ["O", 0.5925, 0.2709, 0.6437], ["O", 0.4234, 0.9448, 0.6375], ["Ti", 0.333, 0.462, 0.7735], ["O", 0.7373, 0.0774, 0.8442], ["Ti", 0.8431, 0.5432, 0.723], ["Ti", 0.9702, 0.7372, 0.6657], ["O", 0.175, 0.7389, 0.8054], ["O", 0.3109, 0.3087, 0.9163], ["O", 0.8611, 0.1605, 0.9622], ["O", 0.7555, 0.5662, 0.8044], ["O", 0.4908, 0.5169, 0.9598], ["O", 0.5825, 0.949, 0.7813], ["Ti", 0.7446, 0.1691, 0.6999], ["O", 0.204, 0.3312, 0.8088], ["Ti", 0.5987, 0.8706, 0.6776], ["Ti", 0.0044, 0.8927, 0.7299], ["O", 0.3402, 0.6284, 0.6432], ["O", 0.9668, 0.4391, 0.7293], ["O", 0.9583, 0.719, 0.9092], ["O", 0.3612, 0.5613, 0.7384], ["O", 0.7651, 0.1566, 0.7401], ["Sc", 0.9596, 0.6091, 0.8113], ["Ti", 0.554, 0.0426, 0.9215], ["O", 0.1723, 0.4586, 0.9096], ["O", 0.9719, 0.0206, 0.8708], ["Ti", 0.321, 0.8367, 0.8663], ["Sc", 0.6031, 0.3917, 0.7849], ["Ti", 0.7367, 0.0602, 0.807], ["O", 0.4565, 0.3168, 0.8155], ["O", 0.4657, 0.971, 0.7353], ["O", 0.4984, 0.6779, 0.6907], ["Ti", 0.4233, 0.0566, 0.6655], ["O", 0.515, 0.4887, 0.7625], ["O", 0.1485, 0.8376, 0.9613], ["Ti", 0.359, 0.5205, 0.668], ["O", 0.8006, 0.8375, 0.9148], ["O", 0.4865, 0.4832, 0.6473], ["Sc", 0.7938, 0.7589, 0.815], ["Ti", 0.3473, 0.2353, 0.7222], ["O", 0.9743, 0.4858, 0.9605], ["O", 0.6619, 0.529, 0.9175], ["O", 0.1833, 0.1414, 0.6995], ["O", 0.4183, 0.9159, 0.8984], ["O", 0.785, 0.926, 0.798], ["O", 0.4325, 0.8334, 0.839], ["O", 0.8139, 0.6446, 0.6444], ["Sc", 0.871, 0.1268, 0.8769], ["O", 0.5187, 0.9986, 0.9591], ["O", 0.6797, 0.2188, 0.7894], ["O", 0.0076, 0.023, 0.6433], ["O", 0.1875, 0.3941, 0.9618], ["Ti", 0.1875, 0.9133, 0.8121], ["O", 0.2962, 0.9083, 0.6872], ["Sc", 0.0063, 0.3466, 0.9383], ["O", 0.3652, 0.6036, 0.796], ["Ti", 0.5137, 0.087, 0.768], ["Ti", 0.8503, 0.3282, 0.7634], ["O", 0.3684, 0.1855, 0.9616], ["O", 0.112, 0.8021, 0.6418], ["O", 0.663, 0.7503, 0.7422], ["Ti", 0.1437, 0.1466, 0.8972], ["O", 0.9869, 0.4639, 0.644], ["O", 0.4612, 0.1985, 0.6952], ["O", 0.7989, 0.7411, 0.8573], ["Ti", 0.9762, 0.4275, 0.6809], ["O", 0.9249, 0.7098, 0.7424], ["O", 0.6798, 0.3788, 0.9605], ["O", 0.7297, 0.9603, 0.7039], ["O", 0.19, 0.6622, 0.8761], ["O", 0.852, 0.6854, 0.9604], ["O", 0.0277, 0.3133, 0.8602], ["O", 0.1114, 0.9819, 0.9103], ["O", 0.2619, 0.2598, 0.7541], ["O", 0.9825, 0.4996, 0.8427], ["O", 0.9079, 0.2343, 0.6816], ["O", 0.6704, 0.8665, 0.6441], ["Ti", 0.281, 0.2324, 0.8262], ["O", 0.7631, 0.348, 0.6936], ["Sc", 0.5836, 0.3864, 0.6762], ["O", 0.5632, 0.2011, 0.9127], ["O", 0.9147, 0.2051, 0.7928], ["Sc", 0.5028, 0.3145, 0.9351], ["Sc", 0.0442, 0.3782, 0.8176], ["O", 0.2376, 0.9346, 0.849], ["Ti", 0.5452, 0.5896, 0.7269], ["O", 0.9756, 0.9791, 0.9603], ["Sc", 0.0824, 0.1693, 0.7751], ["Ti", 0.2864, 0.8763, 0.7252], ["Ti", 0.1695, 0.5194, 0.7319], ["Sc", 0.7372, 0.9486, 0.7493], ["O", 0.2151, 0.6989, 0.7391], ["O", 0.17, 0.0791, 0.8029], ["O", 0.3655, 0.9843, 0.7915], ["Ti", 0.6298, 0.6593, 0.9322], ["O", 0.6825, 0.8428, 0.9599], ["O", 0.9658, 0.859, 0.6926], ["O", 0.2464, 0.2058, 0.8641], ["O", 0.189, 0.9599, 0.7389], ["O", 0.9733, 0.6057, 0.6906], ["O", 0.9908, 0.8111, 0.8117], ["Ti", 0.0169, 0.8436, 0.9416], ["Sc", 0.8369, 0.5202, 0.9336], ["Ti", 0.0513, 0.4805, 0.8786], ["O", 0.7552, 0.4204, 0.7536], ["O", 0.6874, 0.5452, 0.7086], ["Ti", 0.8247, 0.0019, 0.9403], ["O", 0.3019, 0.1246, 0.6443], ["O", 0.4744, 0.6281, 0.9144], ["Ti", 0.1609, 0.1507, 0.6611], ["O", 0.9135, 0.4142, 0.906], ["O", 0.5875, 0.0435, 0.6786], ["O", 0.9974, 0.1674, 0.9154], ["O", 0.9488, 0.0069, 0.7485], ["O", 0.9683, 0.4625, 0.7882], ["Sc", 0.3822, 0.7931, 0.799], ["O", 0.1727, 0.4847, 0.6923], ["Ti", 0.3172, 0.4645, 0.9294], ["O", 0.2005, 0.3258, 0.6465], ["O", 0.1342, 0.3906, 0.7615], ["O", 0.4777, 0.2183, 0.7533], ["Ti", 0.9125, 0.8372, 0.8851]]}, "structure_after_r2scan": {"lattice_angstrom": [[9.567, 5.524, 0.0], [-9.567, 5.524, 0.0], [0.0, 0.0, 46.398]], "sites_fractional": [["Ga", 0.9985, 0.4971, 0.6052], ["Ga", 0.1644, 0.831, 0.6044], ["Ga", 0.0005, 0.9975, 0.6045], ["Ga", 0.1718, 0.3316, 0.6062], ["Ga", 0.3334, 0.6634, 0.6044], ["Ga", 0.3328, 0.1616, 0.6042], ["Ga", 0.4978, 0.4961, 0.6066], ["Ga", 0.6649, 0.832, 0.6053], ["Ga", 0.4937, 0.9918, 0.6017], ["Ga", 0.659, 0.325, 0.6068], ["Ga", 0.8299, 0.6616, 0.6055], ["Ga", 0.8334, 0.1636, 0.5985], ["N", 0.1659, 0.663, 0.5914], ["N", 0.3278, 0.9962, 0.589], ["N", 0.167, 0.1652, 0.5907], ["N", 0.3331, 0.4963, 0.5908], ["N", 0.4991, 0.8275, 0.5899], ["N", 0.4973, 0.3311, 0.591], ["N", 0.6638, 0.6643, 0.5921], ["N", 0.8331, 0.9968, 0.5906], ["N", 0.6651, 0.1622, 0.5909], ["N", 0.8287, 0.4923, 0.592], ["N", 0.9947, 0.8292, 0.5906], ["N", 0.0031, 0.3304, 0.5915], ["Ga", 0.1671, 0.6667, 0.5492], ["Ga", 0.3315, 0.9997, 0.548], ["Ga", 0.1672, 0.1669, 0.549], ["Ga", 0.3339, 0.4993, 0.5491], ["Ga", 0.4998, 0.8318, 0.5484], ["Ga", 0.4994, 0.3336, 0.5493], ["Ga", 0.666, 0.6659, 0.5497], ["Ga", 0.8334, 0.9979, 0.5482], ["Ga", 0.6654, 0.167, 0.5482], ["Ga", 0.8323, 0.499, 0.5496], ["Ga", 0.9991, 0.8326, 0.549], ["Ga", 0.0027, 0.3347, 0.5486], ["N", 0.0, 0.5, 0.5349], ["N", 0.1667, 0.8333, 0.5349], ["N", 0.0, 0.0, 0.5349], ["N", 0.1667, 0.3333, 0.5349], ["N", 0.3333, 0.6667, 0.5349], ["N", 0.3333, 0.1667, 0.5349], ["N", 0.5, 0.5, 0.5349], ["N", 0.6667, 0.8333, 0.5349], ["N", 0.5, 0.0, 0.5349], ["N", 0.6667, 0.3333, 0.5349], ["N", 0.8333, 0.6667, 0.5349], ["N", 0.8333, 0.1667, 0.5349], ["Ga", 0.0, 0.5, 0.4928], ["Ga", 0.1667, 0.8333, 0.4928], ["Ga", 0.0, 0.0, 0.4928], ["Ga", 0.1667, 0.3333, 0.4928], ["Ga", 0.3333, 0.6667, 0.4928], ["Ga", 0.3333, 0.1667, 0.4928], ["Ga", 0.5, 0.5, 0.4928], ["Ga", 0.6667, 0.8333, 0.4928], ["Ga", 0.5, 0.0, 0.4928], ["Ga", 0.6667, 0.3333, 0.4928], ["Ga", 0.8333, 0.6667, 0.4928], ["Ga", 0.8333, 0.1667, 0.4928], ["N", 0.1667, 0.6667, 0.479], ["N", 0.3333, 1.0, 0.479], ["N", 0.1667, 0.1667, 0.479], ["N", 0.3333, 0.5, 0.479], ["N", 0.5, 0.8333, 0.479], ["N", 0.5, 0.3333, 0.479], ["N", 0.6667, 0.6667, 0.479], ["N", 0.8333, 1.0, 0.479], ["N", 0.6667, 0.1667, 0.479], ["N", 0.8333, 0.5, 0.479], ["N", 0.0, 0.8333, 0.479], ["N", 1.0, 0.3333, 0.479], ["Ga", 0.1667, 0.6667, 0.4368], ["Ga", 0.3333, 1.0, 0.4368], ["Ga", 0.1667, 0.1667, 0.4368], ["Ga", 0.3333, 0.5, 0.4368], ["Ga", 0.5, 0.8333, 0.4368], ["Ga", 0.5, 0.3333, 0.4368], ["Ga", 0.6667, 0.6667, 0.4368], ["Ga", 0.8333, 1.0, 0.4368], ["Ga", 0.6667, 0.1667, 0.4368], ["Ga", 0.8333, 0.5, 0.4368], ["Ga", 0.0, 0.8333, 0.4368], ["Ga", 1.0, 0.3333, 0.4368], ["N", 0.0, 0.5, 0.423], ["N", 0.1667, 0.8333, 0.423], ["N", 0.0, 0.0, 0.423], ["N", 0.1667, 0.3333, 0.423], ["N", 0.3333, 0.6667, 0.423], ["N", 0.3333, 0.1667, 0.423], ["N", 0.5, 0.5, 0.423], ["N", 0.6667, 0.8333, 0.423], ["N", 0.5, 0.0, 0.423], ["N", 0.6667, 0.3333, 0.423], ["N", 0.8333, 0.6667, 0.423], ["N", 0.8333, 0.1667, 0.423], ["Ga", 0.0, 0.5, 0.3808], ["Ga", 0.1667, 0.8333, 0.3808], ["Ga", 0.0, 0.0, 0.3808], ["Ga", 0.1667, 0.3333, 0.3808], ["Ga", 0.3333, 0.6667, 0.3808], ["Ga", 0.3333, 0.1667, 0.3808], ["Ga", 0.5, 0.5, 0.3808], ["Ga", 0.6667, 0.8333, 0.3808], ["Ga", 0.5, 0.0, 0.3808], ["Ga", 0.6667, 0.3333, 0.3808], ["Ga", 0.8333, 0.6667, 0.3808], ["Ga", 0.8333, 0.1667, 0.3808], ["N", 0.1667, 0.6667, 0.367], ["N", 0.3333, 1.0, 0.367], ["N", 0.1667, 0.1667, 0.367], ["N", 0.3333, 0.5, 0.367], ["N", 0.5, 0.8333, 0.367], ["N", 0.5, 0.3333, 0.367], ["N", 0.6667, 0.6667, 0.367], ["N", 0.8333, 1.0, 0.367], ["N", 0.6667, 0.1667, 0.367], ["N", 0.8333, 0.5, 0.367], ["N", 0.0, 0.8333, 0.367], ["N", 1.0, 0.3333, 0.367], ["H", 0.3333, 1.0, 0.345], ["H", 0.1667, 0.1667, 0.345], ["H", 0.3333, 0.5, 0.345], ["H", 0.5, 0.8333, 0.345], ["H", 0.6667, 0.6667, 0.345], ["H", 0.6667, 0.1667, 0.345], ["H", 0.8333, 0.5, 0.345], ["H", 0.0, 0.8333, 0.345], ["H", 1.0, 0.3333, 0.345], ["Ga", 0.9969, 0.501, 0.9995], ["Ga", 0.1698, 0.8398, 0.0005], ["Ga", 0.0002, 0.003, 0.0001], ["Ga", 0.1706, 0.3402, 0.9999], ["Ga", 0.335, 0.6692, 0.0068], ["Ga", 0.3384, 0.1712, 0.999], ["Ga", 0.5029, 0.5027, 0.9994], ["Ga", 0.6697, 0.8363, 0.9998], ["Ga", 0.5028, 0.0072, 0.9977], ["Ga", 0.6695, 0.3422, 0.9989], ["Ga", 0.8378, 0.6713, 0.0002], ["Ga", 0.8355, 0.1697, 0.0014], ["N", 0.1668, 0.6689, 0.0132], ["N", 0.3373, 0.003, 0.0137], ["N", 0.1684, 0.1713, 0.0126], ["N", 0.3377, 0.5038, 0.0148], ["N", 0.5029, 0.8381, 0.0132], ["N", 0.5029, 0.3393, 0.0144], ["N", 0.669, 0.6699, 0.0133], ["N", 0.8335, 0.0017, 0.0145], ["N", 0.669, 0.1729, 0.0129], ["N", 0.8362, 0.5058, 0.0146], ["N", 0.003, 0.8386, 0.0146], ["N", 0.003, 0.3376, 0.0141], ["Ga", 0.1645, 0.6667, 0.0563], ["Ga", 0.3344, 0.001, 0.0554], ["Ga", 0.1671, 0.167, 0.0552], ["Ga", 0.3342, 0.4987, 0.0568], ["Ga", 0.5025, 0.8363, 0.0561], ["Ga", 0.5007, 0.3341, 0.0556], ["Ga", 0.6671, 0.6667, 0.0555], ["Ga", 0.8338, 0.0002, 0.0561], ["Ga", 0.6668, 0.1682, 0.0552], ["Ga", 0.833, 0.5004, 0.0559], ["Ga", 0.9998, 0.8339, 0.056], ["Ga", 0.0004, 0.334, 0.0558], ["N", 0.0, 0.5, 0.0698], ["N", 0.1667, 0.8333, 0.0698], ["N", 0.0, 0.0, 0.0698], ["N", 0.1667, 0.3333, 0.0698], ["N", 0.3333, 0.6667, 0.0698], ["N", 0.3333, 0.1667, 0.0698], ["N", 0.5, 0.5, 0.0698], ["N", 0.6667, 0.8333, 0.0698], ["N", 0.5, 0.0, 0.0698], ["N", 0.6667, 0.3333, 0.0698], ["N", 0.8333, 0.6667, 0.0698], ["N", 0.8333, 0.1667, 0.0698], ["Ga", 0.0, 0.5, 0.1119], ["Ga", 0.1667, 0.8333, 0.1119], ["Ga", 0.0, 0.0, 0.1119], ["Ga", 0.1667, 0.3333, 0.1119], ["Ga", 0.3333, 0.6667, 0.1119], ["Ga", 0.3333, 0.1667, 0.1119], ["Ga", 0.5, 0.5, 0.1119], ["Ga", 0.6667, 0.8333, 0.1119], ["Ga", 0.5, 0.0, 0.1119], ["Ga", 0.6667, 0.3333, 0.1119], ["Ga", 0.8333, 0.6667, 0.1119], ["Ga", 0.8333, 0.1667, 0.1119], ["N", 0.1667, 0.6667, 0.1257], ["N", 0.3333, 1.0, 0.1257], ["N", 0.1667, 0.1667, 0.1257], ["N", 0.3333, 0.5, 0.1257], ["N", 0.5, 0.8333, 0.1257], ["N", 0.5, 0.3333, 0.1257], ["N", 0.6667, 0.6667, 0.1257], ["N", 0.8333, 1.0, 0.1257], ["N", 0.6667, 0.1667, 0.1257], ["N", 0.8333, 0.5, 0.1257], ["N", 0.0, 0.8333, 0.1257], ["N", 1.0, 0.3333, 0.1257], ["Ga", 0.1667, 0.6667, 0.1679], ["Ga", 0.3333, 1.0, 0.1679], ["Ga", 0.1667, 0.1667, 0.1679], ["Ga", 0.3333, 0.5, 0.1679], ["Ga", 0.5, 0.8333, 0.1679], ["Ga", 0.5, 0.3333, 0.1679], ["Ga", 0.6667, 0.6667, 0.1679], ["Ga", 0.8333, 1.0, 0.1679], ["Ga", 0.6667, 0.1667, 0.1679], ["Ga", 0.8333, 0.5, 0.1679], ["Ga", 0.0, 0.8333, 0.1679], ["Ga", 1.0, 0.3333, 0.1679], ["N", 0.0, 0.5, 0.1817], ["N", 0.1667, 0.8333, 0.1817], ["N", 0.0, 0.0, 0.1817], ["N", 0.1667, 0.3333, 0.1817], ["N", 0.3333, 0.6667, 0.1817], ["N", 0.3333, 0.1667, 0.1817], ["N", 0.5, 0.5, 0.1817], ["N", 0.6667, 0.8333, 0.1817], ["N", 0.5, 0.0, 0.1817], ["N", 0.6667, 0.3333, 0.1817], ["N", 0.8333, 0.6667, 0.1817], ["N", 0.8333, 0.1667, 0.1817], ["Ga", 0.0, 0.5, 0.2239], ["Ga", 0.1667, 0.8333, 0.2239], ["Ga", 0.0, 0.0, 0.2239], ["Ga", 0.1667, 0.3333, 0.2239], ["Ga", 0.3333, 0.6667, 0.2239], ["Ga", 0.3333, 0.1667, 0.2239], ["Ga", 0.5, 0.5, 0.2239], ["Ga", 0.6667, 0.8333, 0.2239], ["Ga", 0.5, 0.0, 0.2239], ["Ga", 0.6667, 0.3333, 0.2239], ["Ga", 0.8333, 0.6667, 0.2239], ["Ga", 0.8333, 0.1667, 0.2239], ["N", 0.1667, 0.6667, 0.2377], ["N", 0.3333, 1.0, 0.2377], ["N", 0.1667, 0.1667, 0.2377], ["N", 0.3333, 0.5, 0.2377], ["N", 0.5, 0.8333, 0.2377], ["N", 0.5, 0.3333, 0.2377], ["N", 0.6667, 0.6667, 0.2377], ["N", 0.8333, 1.0, 0.2377], ["N", 0.6667, 0.1667, 0.2377], ["N", 0.8333, 0.5, 0.2377], ["N", 0.0, 0.8333, 0.2377], ["N", 1.0, 0.3333, 0.2377], ["H", 0.3333, 1.0, 0.2597], ["H", 0.1667, 0.1667, 0.2597], ["H", 0.3333, 0.5, 0.2597], ["H", 0.5, 0.8333, 0.2597], ["H", 0.6667, 0.6667, 0.2597], ["H", 0.6667, 0.1667, 0.2597], ["H", 0.8333, 0.5, 0.2597], ["H", 0.0, 0.8333, 0.2597], ["H", 1.0, 0.3333, 0.2597], ["O", 0.4264, 0.4143, 0.7015], ["O", 0.7267, 0.0469, 0.9116], ["O", 0.602, 0.2774, 0.6439], ["O", 0.4368, 0.9565, 0.6383], ["Ti", 0.346, 0.4694, 0.774], ["O", 0.7425, 0.0803, 0.8437], ["Ti", 0.8518, 0.543, 0.7227], ["Ti", 0.9775, 0.7405, 0.6663], ["O", 0.1844, 0.7438, 0.8041], ["O", 0.3126, 0.3127, 0.9163], ["O", 0.8623, 0.1612, 0.9621], ["O", 0.7654, 0.5691, 0.8038], ["O", 0.4918, 0.5189, 0.9597], ["O", 0.5912, 0.9521, 0.7813], ["Ti", 0.7605, 0.1729, 0.6998], ["O", 0.214, 0.3384, 0.809], ["Ti", 0.6071, 0.876, 0.6778], ["Ti", 0.0067, 0.8869, 0.7317], ["O", 0.3449, 0.6325, 0.6432], ["O", 0.9798, 0.4425, 0.7292], ["O", 0.96, 0.7221, 0.9097], ["O", 0.3744, 0.5684, 0.7385], ["O", 0.7801, 0.1591, 0.7399], ["Sc", 0.9702, 0.6138, 0.8102], ["Ti", 0.556, 0.0475, 0.9217], ["O", 0.173, 0.46, 0.9095], ["O", 0.9757, 0.025, 0.871], ["Ti", 0.3195, 0.8395, 0.8671], ["Sc", 0.6133, 0.3953, 0.7846], ["Ti", 0.7468, 0.0648, 0.8066], ["O", 0.4653, 0.3259, 0.8149], ["O", 0.4704, 0.9725, 0.7359], ["O", 0.5061, 0.6837, 0.6904], ["Ti", 0.4379, 0.0693, 0.6661], ["O", 0.5264, 0.4919, 0.7616], ["O", 0.1523, 0.8392, 0.9613], ["Ti", 0.3644, 0.5273, 0.6685], ["O", 0.7997, 0.8399, 0.9139], ["O", 0.4915, 0.487, 0.6469], ["Sc", 0.8027, 0.7613, 0.8143], ["Ti", 0.3597, 0.2458, 0.7219], ["O", 0.9729, 0.4854, 0.9605], ["O", 0.6626, 0.5316, 0.9175], ["O", 0.1988, 0.1498, 0.6995], ["O", 0.4172, 0.9223, 0.899], ["O", 0.7924, 0.9282, 0.7979], ["O", 0.4309, 0.8301, 0.8406], ["O", 0.8194, 0.6459, 0.6451], ["Sc", 0.8725, 0.1303, 0.877], ["O", 0.5228, 0.003, 0.9593], ["O", 0.6905, 0.2207, 0.789], ["O", 0.0151, 0.0218, 0.6437], ["O", 0.1877, 0.3961, 0.9618], ["Ti", 0.1944, 0.9171, 0.8115], ["O", 0.3057, 0.9231, 0.6876], ["Sc", 0.0078, 0.3481, 0.9383], ["O", 0.385, 0.614, 0.7959], ["Ti", 0.5215, 0.09, 0.7684], ["Ti", 0.8617, 0.3301, 0.7631], ["O", 0.3684, 0.1871, 0.9614], ["O", 0.1187, 0.8046, 0.6423], ["O", 0.6798, 0.755, 0.7411], ["Ti", 0.1443, 0.1483, 0.8967], ["O", 0.9941, 0.4656, 0.6438], ["O", 0.4771, 0.2135, 0.695], ["O", 0.8131, 0.7436, 0.8565], ["Ti", 0.9859, 0.4289, 0.6808], ["O", 0.9298, 0.7042, 0.7437], ["O", 0.6795, 0.3839, 0.9608], ["O", 0.7397, 0.9628, 0.7036], ["O", 0.1867, 0.6688, 0.8786], ["O", 0.8552, 0.6881, 0.9605], ["O", 0.0306, 0.3144, 0.8607], ["O", 0.1133, 0.9845, 0.9102], ["O", 0.273, 0.267, 0.7538], ["O", 0.995, 0.5061, 0.8421], ["O", 0.9242, 0.237, 0.6815], ["O", 0.6754, 0.8723, 0.6438], ["Ti", 0.2904, 0.24, 0.8265], ["O", 0.7805, 0.3505, 0.6933], ["Sc", 0.5912, 0.3998, 0.6747], ["O", 0.5692, 0.2077, 0.9131], ["O", 0.9262, 0.2076, 0.7925], ["Sc", 0.5031, 0.3183, 0.9353], ["Sc", 0.0505, 0.3792, 0.8183], ["O", 0.2354, 0.9336, 0.8489], ["Ti", 0.556, 0.5932, 0.7267], ["O", 0.9764, 0.9795, 0.9602], ["Sc", 0.0939, 0.1739, 0.7751], ["Ti", 0.2925, 0.8806, 0.7252], ["Ti", 0.1822, 0.5236, 0.7318], ["Sc", 0.7472, 0.9505, 0.7497], ["O", 0.2238, 0.7021, 0.7382], ["O", 0.1803, 0.0869, 0.8032], ["O", 0.3777, 0.9918, 0.7929], ["Ti", 0.6311, 0.6631, 0.9319], ["O", 0.6845, 0.8437, 0.9598], ["O", 0.9795, 0.8632, 0.6938], ["O", 0.2528, 0.2089, 0.8642], ["O", 0.1904, 0.955, 0.7407], ["O", 0.9831, 0.609, 0.6904], ["O", 0.9988, 0.8153, 0.8092], ["Ti", 0.0204, 0.8461, 0.9419], ["Sc", 0.8375, 0.522, 0.9337], ["Ti", 0.0547, 0.4841, 0.8791], ["O", 0.7633, 0.4185, 0.7528], ["O", 0.6978, 0.5482, 0.7079], ["Ti", 0.8254, 0.0035, 0.9399], ["O", 0.3112, 0.1335, 0.6444], ["O", 0.4749, 0.6304, 0.9143], ["Ti", 0.1684, 0.1545, 0.6613], ["O", 0.9147, 0.4159, 0.9058], ["O", 0.598, 0.05, 0.6797], ["O", 0.998, 0.1682, 0.9156], ["O", 0.958, 0.0085, 0.7493], ["O", 0.9767, 0.463, 0.7882], ["Sc", 0.3919, 0.7988, 0.8001], ["O", 0.1851, 0.4885, 0.6921], ["Ti", 0.3187, 0.4672, 0.9295], ["O", 0.2049, 0.327, 0.6462], ["O", 0.1482, 0.3992, 0.762], ["O", 0.4856, 0.2206, 0.7534], ["Ti", 0.9177, 0.8412, 0.8852]]}, "definitions": "The barrier for holes is the channel's valence edge less the insulator's, and that for electrons is the insulator's conduction edge less the channel's. By our own rule, the glass's valence edge passes over one filled level for every 20 anions, which in oxides usually puts it 0.2 to 0.7 eV under the highest, and with nitrogen can put it further. Its conduction edge passes over up to as many empty levels that are spread over fewer than ten atoms.", "run_times": ["r²SCAN and HSE06 on the channel's crystal (4 atoms): 11 s on 16 vCPUs (Intel Xeon).", "melt, quench and vibrations of the glass with PET-MAD, 6 runs (114 atoms): 959 to 2,454 s each on 4 vCPUs (AMD EPYC, Intel Xeon).", "r²SCAN relaxation of the glass in the DFT code, 6 runs (114 atoms): 148 to 847 s each on 16 vCPUs (AMD EPYC).", "levels of the glass in the DFT code, once with HSE06 and twice with dielectric-dependent PBE0, 6 runs (114 atoms): 301 to 576 s each on 16 vCPUs (AMD EPYC, Intel Xeon).", "melt and quench of the insulator on the channel with PET-MAD, 10 runs (291 atoms): 641 to 2,564 s each on 16 vCPUs (AMD EPYC, Intel Xeon).", "r²SCAN relaxation of the stack in the DFT code, 10 runs (381 atoms): 397 to 714 s each on 16 vCPUs (AMD EPYC, Intel Xeon)."]}